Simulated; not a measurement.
{"material": "amorphous SiO₂/largely crystalline HfO₂ with an oxide layer of 75% Pm and 25% Pb", "family": "dipole layers between amorphous silica and largely crystalline hafnia", "design": {"dopant": "Pm", "codopant": "Pb", "share": 25}, "added_cations_1e14_per_cm2": {"Pb": 1.81, "Pm": 5.44}, "method": "Learned potentials made this structure. NEP89 quenched the two films, and PET-MAD relaxed them, and then, with every mass set to 25 u, melted the middle of the stack at 5000 K, held it at 3200 K for 4.5 ps, cooled it to 1400 K in 9 ps and then to 100 K, and relaxed it. r²SCAN in our DFT code at 500 eV (PAW, Γ point, dipole correction) then relaxed it for up to 12 steps, towards 0.12 eV/Å. Atoms tagged 0 stayed where the potentials put them, and those tagged 2 moved as one body. The undoped stacks' and crystalline oxides' values were calculated beforehand in our DFT code, with the same PAW files. A threshold shift is the vacuum step of a blank, which is the same stack with a layer of HfO₂, less this stack's. The learned potential is poor for open 4f shells, so it melted La in place of Pm, and only the DFT relaxation tells the two apart. There Pm is trivalent, with its 4f electrons held in the core, so their levels are left out of the gap.", "check_against_measurements": "This method missed its check: for six elements, differences between mean shifts were 0.32 V off, where 0.25 was allowed and predicting no change gives 0.44. That supports a large change's direction, and not its size. The other quantities are unchecked. No measured shift was compared for Pb. No measured shift was compared for Pm.", "limits": "There is no silicon channel, gate metal or fixed charge, and the layer was put at the interface by hand. The potentials have no explicit long-range electrostatics. PET-MAD's energies favour large dipoles more than r²SCAN's do, so it probably exaggerates differences between layers. The slab's free faces can set its gap. The melt's height is fixed by an assumed volume for each oxide, which the added thickness mostly repeats.", "note": "This is one small glass. Its step scatters from glass to glass by 0.6 to 1.2 V, depending on the layer, so only the mean of many is a prediction. A state's shares are as our DFT code divides it among the atoms, and another division would give other shares.", "caution": "Some of these results are doubtful; see the notes after them.", "zero_of_the_shifts": "The blank only adds HfO₂ to HfO₂, which should shift nothing, yet its vacuum step lies 0.26 ± 0.05 V from that of the stack with no layer, for an unknown cause. So the zero of these shifts is unsure by about that much, and those from the blank were mostly more negative than the measured ones.", "threshold_shift_of_all_cells_V": {"mean": -0.621, "standard_error": 0.069, "cells": 128, "mean_from_the_stack_with_no_layer": -0.356}, "r2SCAN": {"vacuum_step_hafnia_less_silica_eV": -1.252, "slab_gap_eV": 3.967, "highest_filled_state_shares": {"O": 0.95, "Si": 0.0, "Hf": 0.05, "Pm": 0.0, "Pb": 0.0}, "lowest_empty_state_shares": {"O": 0.42, "Si": 0.03, "Hf": 0.02, "Pm": 0.25, "Pb": 0.29}, "threshold_shift_V": -0.606, "largest_force_left_eV_per_angstrom": 0.541, "dopants": {"Pb": {"effective_coordination_number": 3.27, "oxygen_bond_angstrom": 2.341, "share_of_its_oxygens_on_Si": 0.71, "share_of_its_oxygens_on_Hf": 0.43}, "Pm": {"effective_coordination_number": 5.39, "oxygen_bond_angstrom": 2.366, "share_of_its_oxygens_on_Si": 0.45, "share_of_its_oxygens_on_Hf": 0.66}}, "Si_O_Si_bridges": 40, "oxygens_on_one_Si": 16, "O_O_bonds": 0}, "structure_from_the_learned_potentials": {"cell_angstrom": [10.5, 10.5, 29.0], "elements": "O O Si O Si O O O O O Si Si O O O O O O O Si O O Si O O O O O Si O O O O Si O Si O Si O O Si O O O Si O O O Si O Si Si Si Si Si O O O O O O O O O Si Si Si Si O Si O Si Hf O O O Hf Hf O O O O O O Hf Hf O O O O O O O O O O O O O O O Hf Hf O O Hf Hf O O Hf Hf O O O Hf O O Hf Hf Hf O Hf O O O O O Hf O O Hf Hf O Hf O O O O Hf Hf O O Hf Hf O O Pm O Pm O O Pm Pb Pb O O Pm O O Pm O Pm O", "tags": "0001001101111000001110110011010100000101011001001011111111001111100000001122122121212221211112212222221121111222212211221121211222112111121211121111111111111111111", "positions_angstrom": [[3.497, 2.172, 6.222], [4.709, 10.22, 8.549], [0.591, 2.062, 8.584], [7.475, 2.635, 9.264], [2.102, 1.363, 6.232], [1.678, 7.81, 5.124], [0.755, 1.987, 10.193], [6.91, 0.334, 12.891], [9.574, 1.588, 8.24], [8.287, 0.618, 10.591], [6.716, 3.991, 9.744], [7.871, 4.347, 12.686], [5.2, 3.864, 10.319], [1.025, 2.388, 5.567], [9.637, 4.157, 6.315], [4.038, 8.484, 5.776], [7.383, 0.137, 8.191], [5.687, 0.768, 6.382], [3.306, 5.67, 10.511], [3.992, 4.371, 11.241], [10.138, 6.251, 10.385], [10.448, 8.305, 8.857], [4.59, 1.024, 9.512], [7.488, 4.601, 11.068], [1.365, 6.654, 7.505], [8.922, 6.267, 7.936], [7.933, 7.582, 9.858], [2.429, 7.862, 9.769], [2.509, 8.99, 5.882], [5.464, 7.305, 14.842], [2.26, 10.498, 5.357], [3.133, 0.99, 10.146], [4.19, 7.248, 8.153], [8.236, 1.189, 9.059], [9.948, 6.637, 5.589], [6.011, 10.142, 7.523], [7.526, 5.428, 5.895], [3.855, 7.015, 9.727], [5.747, 3.474, 6.297], [3.576, 10.454, 14.232], [4.978, 2.168, 6.837], [7.306, 2.917, 13.259], [2.714, 3.345, 11.25], [4.911, 2.234, 8.48], [9.001, 5.64, 6.444], [7.128, 7.551, 12.419], [5.216, 6.1, 6.257], [1.629, 1.094, 7.781], [2.128, 1.861, 11.045], [0.963, 3.523, 7.944], [0.125, 8.581, 14.583], [9.355, 7.096, 9.257], [2.025, 0.289, 13.88], [3.31, 4.013, 16.799], [6.721, 7.813, 10.916], [5.277, 7.154, 10.494], [4.47, 4.414, 12.779], [2.001, 1.139, 12.456], [6.573, 4.87, 8.35], [2.074, 9.091, 7.435], [6.344, 9.358, 10.692], [5.604, 1.194, 10.794], [8.969, 8.757, 17.927], [3.216, 4.998, 18.171], [6.846, 0.226, 11.305], [6.244, 4.941, 6.743], [4.938, 7.596, 6.785], [1.471, 7.997, 8.43], [6.199, 8.6, 7.057], [1.042, 6.544, 5.906], [1.518, 5.007, 5.622], [0.704, 3.779, 6.342], [8.367, 10.284, 16.688], [1.319, 5.192, 20.23], [6.442, 6.545, 22.06], [9.942, 4.022, 21.871], [6.489, 3.89, 19.734], [8.192, 5.429, 22.353], [8.187, 9.308, 23.806], [8.419, 10.435, 20.205], [6.442, 4.02, 21.869], [8.049, 5.259, 20.161], [2.941, 6.544, 22.062], [1.36, 8.221, 19.147], [4.691, 5.43, 22.352], [1.19, 0.182, 22.338], [8.195, 6.87, 23.873], [8.571, 2.838, 19.835], [9.941, 1.301, 22.052], [3.501, 10.325, 17.955], [7.923, 7.872, 20.059], [0.924, 2.811, 19.401], [4.731, 5.236, 20.226], [4.689, 9.309, 23.81], [4.691, 6.869, 23.876], [9.715, 4.328, 17.648], [6.438, 9.273, 21.857], [4.69, 4.056, 23.822], [9.942, 6.547, 22.051], [4.689, 1.614, 23.867], [9.942, 9.276, 21.855], [6.442, 8.019, 23.443], [7.447, 7.341, 14.438], [4.816, 0.11, 20.167], [2.941, 9.27, 21.856], [7.984, 6.685, 18.154], [9.919, 4.507, 19.61], [1.07, 0.061, 20.237], [4.573, 4.397, 15.869], [1.19, 5.43, 22.351], [9.942, 8.017, 23.438], [1.192, 4.056, 23.823], [1.191, 1.613, 23.869], [3.282, 2.589, 17.598], [2.941, 8.019, 23.444], [2.94, 1.296, 22.051], [9.511, 4.354, 12.757], [4.891, 1.351, 18.388], [9.941, 2.763, 23.451], [6.441, 2.762, 23.449], [7.344, 5.333, 13.863], [9.885, 1.361, 19.76], [8.19, 4.055, 23.825], [9.898, 6.594, 18.975], [2.939, 4.02, 21.868], [3.566, 7.385, 17.163], [8.602, 1.717, 15.743], [4.689, 0.18, 22.337], [1.186, 6.868, 23.873], [6.441, 1.297, 22.055], [9.822, 8.568, 19.752], [2.797, 3.75, 19.787], [8.191, 1.614, 23.871], [2.875, 9.413, 19.626], [9.837, 0.799, 17.915], [6.393, 5.267, 18.154], [6.45, 10.438, 17.991], [1.19, 9.308, 23.809], [4.722, 6.543, 18.558], [8.191, 0.183, 22.338], [6.438, 2.666, 18.134], [4.489, 8.094, 19.824], [6.412, 9.184, 19.662], [2.941, 2.762, 23.447], [8.146, 6.499, 16.205], [4.58, 2.718, 19.893], [7.014, 3.614, 16.08], [1.05, 7.483, 15.32], [0.3, 6.078, 12.386], [1.906, 4.361, 16.087], [5.578, 1.691, 15.685], [1.249, 6.566, 17.353], [8.984, 1.304, 13.53], [3.818, 5.996, 14.343], [6.255, 7.834, 18.047], [1.338, 1.288, 14.926], [4.862, 9.234, 16.076], [9.847, 9.678, 15.459], [7.183, 9.207, 15.457], [0.42, 2.441, 16.623], [1.132, 9.439, 13.584], [5.065, 1.848, 13.621], [9.569, 7.692, 13.679]]}, "structure_after_r2SCAN": {"cell_angstrom": [10.5, 10.5, 29.0], "elements": "O O Si O Si O O O O O Si Si O O O O O O O Si O O Si O O O O O Si O O O O Si O Si O Si O O Si O O O Si O O O Si O Si Si Si Si Si O O O O O O O O O Si Si Si Si O Si O Si Hf O O O Hf Hf O O O O O O Hf Hf O O O O O O O O O O O O O O O Hf Hf O O Hf Hf O O Hf Hf O O O Hf O O Hf Hf Hf O Hf O O O O O Hf O O Hf Hf O Hf O O O O Hf Hf O O Hf Hf O O Pm O Pm O O Pm Pb Pb O O Pm O O Pm O Pm O", "tags": "0001001101111000001110110011010100000101011001001011111111001111100000001122122121212221211112212222221121111222212211221121211222112111121211121111111111111111111", "positions_angstrom": [[3.497, 2.172, 6.222], [4.709, 10.22, 8.549], [0.591, 2.062, 8.584], [7.494, 2.642, 9.251], [2.102, 1.363, 6.232], [1.678, 7.81, 5.124], [0.735, 1.912, 10.185], [6.972, 0.573, 12.917], [9.574, 1.588, 8.24], [8.266, 0.624, 10.59], [6.761, 4.005, 9.718], [7.883, 4.544, 12.628], [5.249, 3.935, 10.262], [1.025, 2.388, 5.567], [9.637, 4.157, 6.315], [4.038, 8.484, 5.776], [7.383, 0.137, 8.191], [5.687, 0.768, 6.382], [3.35, 5.766, 10.561], [3.968, 4.35, 11.1], [9.955, 6.363, 10.416], [10.448, 8.305, 8.857], [4.584, 1.024, 9.516], [7.553, 4.643, 11.007], [1.365, 6.654, 7.505], [8.922, 6.267, 7.936], [7.836, 7.809, 9.583], [2.433, 7.892, 9.768], [2.509, 8.99, 5.882], [5.732, 7.623, 14.479], [2.26, 10.498, 5.357], [3.131, 0.888, 10.155], [4.19, 7.248, 8.153], [8.236, 1.189, 9.059], [9.948, 6.637, 5.589], [6.011, 10.142, 7.523], [7.526, 5.428, 5.895], [3.883, 7.084, 9.735], [5.747, 3.474, 6.297], [3.969, 10.652, 13.872], [4.978, 2.168, 6.837], [7.42, 3.11, 13.272], [2.704, 3.401, 10.775], [4.911, 2.234, 8.48], [9.001, 5.64, 6.444], [7.492, 7.577, 12.173], [5.216, 6.1, 6.257], [1.629, 1.094, 7.781], [2.165, 1.897, 10.945], [0.963, 3.523, 7.944], [0.404, 8.846, 14.32], [9.286, 7.176, 9.216], [2.372, 0.466, 13.759], [3.638, 4.152, 16.402], [6.774, 7.926, 10.808], [5.309, 7.239, 10.494], [4.321, 4.238, 12.655], [2.106, 1.506, 12.484], [6.573, 4.87, 8.35], [2.074, 9.091, 7.435], [6.262, 9.443, 10.857], [5.597, 1.285, 10.785], [9.396, 8.969, 17.476], [3.702, 5.236, 17.686], [6.82, 0.336, 11.352], [6.244, 4.941, 6.743], [4.938, 7.596, 6.785], [1.471, 7.997, 8.43], [6.199, 8.6, 7.057], [1.042, 6.544, 5.906], [1.518, 5.007, 5.622], [0.704, 3.779, 6.342], [8.702, 10.556, 16.374], [1.802, 5.393, 19.739], [6.93, 6.776, 21.599], [10.43, 4.254, 21.41], [6.97, 4.039, 19.267], [8.68, 5.661, 21.892], [8.675, 9.54, 23.345], [8.931, 10.643, 19.761], [6.93, 4.252, 21.408], [8.507, 5.496, 19.698], [3.429, 6.776, 21.601], [1.814, 8.459, 18.764], [5.179, 5.662, 21.891], [1.678, 0.414, 21.877], [8.683, 7.101, 23.412], [9.011, 3.048, 19.469], [10.429, 1.533, 21.591], [3.994, 10.48, 17.53], [8.416, 8.073, 19.64], [1.263, 3.099, 18.797], [5.13, 5.449, 19.772], [5.177, 9.541, 23.349], [5.179, 7.101, 23.415], [9.814, 4.535, 17.222], [6.926, 9.504, 21.396], [5.178, 4.287, 23.361], [10.43, 6.779, 21.59], [5.177, 1.846, 23.406], [10.43, 9.507, 21.394], [6.93, 8.251, 22.982], [7.694, 7.58, 14.176], [5.269, 0.306, 19.744], [3.429, 9.502, 21.395], [8.444, 6.869, 17.773], [10.356, 4.72, 19.16], [1.598, 0.372, 19.781], [4.902, 4.334, 15.405], [1.678, 5.662, 21.89], [10.43, 8.249, 22.977], [1.68, 4.288, 23.362], [1.679, 1.845, 23.408], [3.583, 2.809, 17.322], [3.429, 8.25, 22.982], [3.428, 1.528, 21.59], [9.503, 4.654, 12.84], [5.383, 1.573, 17.809], [10.429, 2.995, 22.99], [6.929, 2.994, 22.988], [7.173, 5.52, 13.708], [10.364, 1.592, 19.338], [8.678, 4.287, 23.364], [10.388, 6.79, 18.484], [3.427, 4.252, 21.406], [3.994, 7.632, 16.781], [8.962, 2.053, 15.463], [5.177, 0.412, 21.876], [1.674, 7.1, 23.412], [6.929, 1.529, 21.594], [10.265, 8.803, 19.294], [3.33, 3.975, 19.308], [8.679, 1.845, 23.41], [3.359, 9.659, 19.2], [10.268, 0.987, 17.507], [6.828, 5.459, 17.727], [6.956, 10.625, 17.658], [1.678, 9.54, 23.348], [5.185, 6.773, 18.139], [8.679, 0.415, 21.876], [6.966, 2.884, 17.656], [4.944, 8.295, 19.416], [6.837, 9.372, 19.258], [3.429, 2.994, 22.986], [8.464, 6.57, 15.795], [5.099, 2.95, 19.408], [7.674, 4.1, 15.816], [1.226, 7.826, 15.245], [0.396, 6.217, 12.28], [2.206, 4.547, 15.763], [5.621, 1.476, 15.747], [1.818, 6.833, 17.076], [9.179, 1.481, 13.277], [4.2, 6.175, 14.028], [6.728, 8.017, 17.663], [1.816, 1.324, 14.99], [5.206, 9.53, 15.682], [10.034, 10.043, 14.942], [7.513, 9.382, 15.179], [0.698, 2.694, 16.305], [1.525, 9.608, 13.38], [5.285, 2.13, 13.7], [9.898, 7.894, 13.417]]}, "notes_on_the_results": {"known_limit": "Where our DFT code holds a lanthanide's 4f shell in the core, it uses pslibrary's PAW files with an added f projector. That projector was set by agreement with VASP, so a repeat in VASP isn't wholly independent. "}, "run_times": ["melt and quench of 2 cells with the learned potential PET-MAD, 64 runs (163 atoms): 2,333 to 4,987 s each on 4 vCPUs (AMD EPYC, Intel Xeon).", "r²SCAN relaxation in our DFT code, 128 runs (163 atoms): 156 to 1,598 s each on 16 vCPUs (AMD EPYC, Intel Xeon).", "HSE06 single point in our DFT code, 4 runs (163 atoms): 1,265 to 1,348 s each on 16 vCPUs (AMD EPYC, Intel Xeon)."]}